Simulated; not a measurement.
{"step": "Ru(dmbd)(CO)* → Ru(CO)* + dmbd*", "abbreviations": {"dmbd": "2,3-dimethylbutadiene, C6H10"}, "face": "Ru(10-15)", "about": "Part of a network of reactions for the thermal atomic layer deposition of Ru on itself. The slab was cut from the crystal at rev-vdW-DF2's lattice (a = 2.711, c = 4.276 Å), and is 7.2 Å thick, with its lowest 50% of atoms held. It has narrow (0001) terraces, between steps of both close-packed sorts. In rev-vdW-DF2's tests of this slab with Cl, CO and an adatom, a finer k-mesh than the energies' moved an energy of adsorption by up to 0.01 eV (0.6%), a wider cell (where the site was the same) by 0.01 eV (0.6%), and more held layers by 0.13 eV (7.0%), where the percentages are of those energies' mean size.", "method": "Plane-wave PAW DFT in our DFT code. rev-vdW-DF2 made the structures and vibrations, from starts that learned potentials proposed, and r²SCAN+rVV10, optB88-vdW and RPBE are single points on those structures. optB88-vdW is close kin to rev-vdW-DF2, so their agreement shows little, and RPBE has no dispersion, so it binds large fragments too weakly. A star marks what is adsorbed. Each fragment is alone in its cell on a clean face, where a film that grows is crowded and rough. Energies are electronic, with no zero-point energy unless they say so. The slab is Ru80, with its lowest 40 atoms held, in a cell of 1.35 nm² by 25 Å, with a dipole correction. Its k-mesh is 2×2 shifted for structures and 3×3 for energies, which are extrapolated from a Gaussian smearing of 0.2 eV. Each energy had a search for lower electronic states. rev-vdW-DF2's also tested for a magnet, and the other methods have spin only where it found one. Wavenumbers are with the slab held still, so by the reduced mass the stretch of a bond to one of its atoms is too low, by up to about half where that atom is much the lighter. Reactants and products are each at their lowest found, and apart, from runs that aren't among those timed here. Atoms count as bonded within 1.22 times the sum of their covalent radii plus 0.1 Å, and hollows of different stacking aren't told apart.", "search": "The learned potential PET-MAD began 32 scans, and refined the lowest, which it also tried at 24 other places. Another learned potential climbed from 32 copies of the lowest tops. DFT tried 3 of the lowest paths, and a lower one may exist. Moves between sites and conformers are taken to be faster than the step. One calculator jumped between all these structures, which is the likely cause of any warning on its trajectory's energy.", "known_errors": ["Against 15 barriers of small molecules on Ru, Rh, Ir and NiAl, derived from measurements (three are those of functionals that match molecular beams, one of them RPBE), the mean absolute error was 0.41 eV (46% of the mean size) in rev-vdW-DF2, 0.50 (55%) in r²SCAN+rVV10, 0.35 (39%) in optB88-vdW and 0.16 (18%) in RPBE. On average rev-vdW-DF2 put the 7 from the gas 0.56 eV (77%) too low, the 5 splittings on the surface 0.29 eV (31%) too low and the 3 recombinations 0.28 eV (22%) too high. In rev-vdW-DF2, 29 differences between them of over 0.2 eV (0.87 on average) were 58% off, and 86% had the right sign. So rev-vdW-DF2 missed our pass mark (0.2 eV and 25%, with differences under 50% off and 85% right in sign). RPBE met it. Trends between faces are barely tested. No measured case had a halogen, a precursor or a large ligand, or was on Mo or a silicide.", "In all 26 whole reactions that were checked against tabulated enthalpies (of metal halides, carbonyls and RuO₄), all four methods put the way from the gaseous precursor to the film too far uphill, by a mean 1.6 to 1.9 eV a molecule (47% to 57% of the mean size). Their spread doesn't show this error, and how it's shared among the steps is unknown.", "A random 162 steps were searched again on PET-MAD alone, about three times as hard and from another seed. In rev-vdW-DF2 its top was over 0.1 eV lower (about 14% of a typical barrier) in 24, and that much higher in 11. Only 10 of the lower ones were converged saddles that lead to the products, and those were at most 0.5 eV lower.", "As a test of the program alone, VASP made r²SCAN+rVV10 single points on the same structures for 1099 steps of smaller fragments without spin. Its barriers differed from our DFT code's by a mean 0.004 eV (0.6% of their mean size), and by at most 0.03."], "outcome": "The top is a saddle that was converged on DFT's forces, with a negative curvature along its mode. DFT relaxations from its two sides gave the structures before and after it. Those could stop at 0.05 eV/Å, so either may be a shelf and no true minimum.", "top_above_the_reactants_eV": {"rev-vdW-DF2": 0.41, "r²SCAN+rVV10": 0.44, "optB88-vdW": 0.37, "RPBE": 0.36, "range": "0.08 eV, 20% of their mean size (0.07 eV without RPBE)"}, "reaction_energy_eV": {"rev-vdW-DF2": -0.27, "r²SCAN+rVV10": -0.23, "optB88-vdW": -0.3, "RPBE": -0.5, "range": "0.27 eV, 83% of their mean size (0.07 eV without RPBE)", "signs": "agree"}, "rates": {"about": "By transition-state theory, at kT/h over the highest in free energy of the top and the two sides, with no tunnelling, diffusion or count of equivalent paths. Where two fragments meet, a constant is per site, and is to be multiplied by both coverages. The adsorbate's atoms vibrate harmonically on a rigid slab, with imaginary modes and those under 50 cm⁻¹ raised to that, which understates the entropy of what is loosely bound.", "°C": [200, 300, 400], "forward": {"rev-vdW-DF2_zero_point_change_to_the_top_eV": -0.01, "rev-vdW-DF2_prefactor_over_the_top_at_300_°C_per_s": "8.2e+12", "log10_rate_constant_per_s": {"rev-vdW-DF2": [8.6, 9.4, 10.0], "r²SCAN+rVV10": [8.3, 9.1, 9.7], "optB88-vdW": [9.0, 9.8, 10.3], "RPBE": [9.2, 9.9, 10.4], "range": [0.9, 0.8, 0.7], "range_without_RPBE": [0.7, 0.7, 0.6]}}, "backward": {"rev-vdW-DF2_zero_point_change_to_the_top_eV": -0.01, "rev-vdW-DF2_prefactor_over_the_top_at_300_°C_per_s": "1.8e+12", "log10_rate_constant_per_s": {"rev-vdW-DF2": [5.1, 6.4, 7.2], "r²SCAN+rVV10": [5.2, 6.4, 7.3], "optB88-vdW": [5.2, 6.5, 7.3], "RPBE": [3.2, 4.8, 5.9], "range": [2.0, 1.7, 1.4], "range_without_RPBE": [0.1, 0.1, 0.1]}}}, "in_rev-vdW-DF2": {"apart": {"Ru(dmbd)(CO)*": "Ru to 5 Ru; C to 1 Ru (×2); C to 2 Ru", "Ru(CO)*": "Ru to 5 Ru; C to 2 Ru", "dmbd*": "C to 1 Ru (×3); C to 2 Ru"}, "along_the_path": {"before": {"eV_against_the_top_on_the_structures_mesh": -0.38, "parting_Ru1–C2_Å": 2.46, "bonded": "Ru to 5 Ru; C to 1 Ru (×5)"}, "top": {"eV_against_the_top_on_the_structures_mesh": 0.0, "parting_Ru1–C2_Å": 3.75, "bonded": "Ru to 5 Ru; C to 1 Ru (×5)"}, "after": {"eV_against_the_top_on_the_structures_mesh": 0.0, "parting_Ru1–C2_Å": 3.81, "bonded": "Ru to 5 Ru; C to 2 Ru; C to 1 Ru (×4); H to 1 Ru"}}, "at_the_top": {"bonds_to_the_slab_Å": {"Ru1–Ru(s)": [2.48, 2.48, 2.61, 2.63, 2.64], "C2–Ru(s)": [2.27], "C5–Ru(s)": [2.21], "C10–Ru(s)": [2.23], "C11–Ru(s)": [2.25], "C18–Ru(s)": [2.04]}, "own_bonds_Å": {"C2–C5": 1.47, "C5–C6": 1.5, "C5–C10": 1.44, "C10–C11": 1.43, "C10–C14": 1.5, "C14–H15": 1.14, "Ru1–C18": 2.04, "C18–O19": 1.19}, "bader_charge_e": -0.65, "bader_charges_e": {"Ru1": 0.1, "C2": -0.21, "C5": -0.09, "C6": 0.02, "C10": -0.08, "C11": -0.15, "C14": -0.04, "C18": 0.66, "O19": -1.11}, "work_function_eV": {"clean": 4.87, "with_it": 4.42}, "d_band_centre_of_the_bonded_atoms_when_clean_eV": -1.43, "largest_move_of_a_slab_atom_Å": 0.15, "wavenumbers_cm-1": "24 44 69 77 129 136 169 183 187 203 207 266 287 304 309 342 386 399 411 422 438 480 548 636 695 710 843 874 906 955 964 980 1005 1007 1158 1214 1293 1330 1358 1375 1385 1399 1423 1433 1448 1493 1729 2470 2907 2932 2939 2972 2998 3009 3012 3027 3109", "structure_Å": "Ru1 0.00 0.00 0.56; C2 2.21 2.71 1.90; H3 1.31 2.33 2.40; H4 3.11 2.14 2.15; C5 2.42 4.16 2.04; C6 3.77 4.66 2.49; H7 4.57 4.04 2.06; H8 3.96 5.70 2.18; H9 3.84 4.60 3.59; C10 1.27 5.02 2.02; C11 0.06 4.46 1.52; H12 -0.22 3.42 1.73; H13 -0.79 5.12 1.38; C14 1.33 6.48 2.40; H15 2.08 7.10 1.81; H16 1.72 6.61 3.42; H17 0.33 6.94 2.37; C18 -1.86 -0.22 1.37; O19 -2.31 -0.29 2.47; Ru(s) -0.23 1.41 -1.47; Ru(s) 0.06 -1.41 -1.48; Ru(s) -2.34 -0.24 -0.61; Ru(s) 2.00 1.60 -0.07; Ru(s) 2.28 -1.07 -0.13; Ru(s) 1.68 4.28 -0.04"}}, "doubts": ["Some of these results are doubtful; see the notes after them."], "notes_on_the_results": {"doubts": ["On a rigid slab the saddle has no imaginary mode, so its lowest one is left out of the rates."]}, "run_times": ["a search for a fragment's poses with the learned potential PET-MAD (99 atoms): 1,673 s on 16 vCPUs (Intel Xeon).", "a search for a step's saddles with the learned potential PET-MAD (99 atoms): 1,423 s on 16 vCPUs (Intel Xeon).", "rev-vdW-DF2 search for a saddle and its ends in our DFT code, with the learned potential PET-MAD choosing the steps, 2 runs (99 atoms): 1,110 to 2,908 s each on 16 vCPUs (AMD EPYC, Intel Xeon).", "rev-vdW-DF2 relaxation of a slab in our DFT code (80 atoms): 45 s on 16 vCPUs (AMD EPYC).", "rev-vdW-DF2 single point on a slab in our DFT code, with a search for lower electronic states, 3 runs (80 to 99 atoms): 31 to 527 s each on 16 vCPUs (AMD EPYC, Intel Xeon).", "r²SCAN+rVV10 single point on a slab in our DFT code, with a search for lower electronic states, 2 runs (80 to 99 atoms): 170 to 364 s each on 16 vCPUs (AMD EPYC, Intel Xeon).", "optB88-vdW single point on a slab in our DFT code, with a search for lower electronic states, 2 runs (80 to 99 atoms): 45 to 68 s each on 16 vCPUs (AMD EPYC).", "RPBE single point on a slab in our DFT code, with a search for lower electronic states, 2 runs (80 to 99 atoms): 39 to 48 s each on 16 vCPUs (AMD EPYC).", "searches for saddles and their ends with a learned potential, and not DFT (99 atoms): 19 s on one shared H100.", "rev-vdW-DF2 force constants of an adsorbate by finite differences in our DFT code, 4 runs (99 atoms): 599 to 1,053 s each on 16 vCPUs (AMD EPYC)."]}